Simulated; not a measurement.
{"formula": "OsAl2", "space_group": "I4/mmm", "property": "relaxed structure and ground state", "method": {"name": "PBE", "program": "dft", "in_general": "The crystal is relaxed with density functional theory in a plane-wave PAW code, using PBE, a GGA functional, with spin. DFT starts from a learned potential's guess (PET-MAD or PET-OMat) where that lies near the starting structure, and from the starting structure too where the guess goes far. A few collinear magnetic orders are tried wherever a moment survives, and the relaxation keeps the starting symmetry unless such an order lowers it. All this is at 0 K, for perfectly ordered crystals, without zero-point energy, spin–orbit coupling, a Hubbard U or long-range dispersion forces."}, "structure": {"cell": {"a": 3.183, "c": 8.342}, "sites": [["Os", "2a", 0, 0, 0], ["Al", "4e", 0, 0, 0.3383]], "relaxed_in": "PBE", "starting_structure": "a calculated one from the Materials Project", "before_relaxation": {"space_group": "I4/mmm", "cell": {"a": 3.155, "c": 8.303}, "sites": [["Os", "2a", 0, 0, 0], ["Al", "4e", 0, 0, 0.3387]]}}, "values": {"volume_Å3_per_atom": 14.09, "density_g_per_cm3": 9.6, "formation_energy_eV_per_atom": -0.542, "band_gap_eV": 0.29, "least_direct_gap_eV": 1.21, "magnetic_order": "none"}, "notes_on_the_results": {"notes": ["Relaxed OsAl₂: space group I4/mmm, 3 atoms in the primitive cell, 14.09 Å³ per atom, 9.60 g/cm³", "Neighbours: Os has 10 Al (8 at 2.62 and 2 at 2.82 Å). Al has 5 Os (4 at 2.62 and 1 at 2.82 Å) and 5 Al (4 at 2.69 and 1 at 2.70 Å). The shortest Os–Os distance is 3.18 Å.", "Formation energy: −0.542 eV per atom, from hcp Os (space group P6_3/mmc) and fcc Al (space group Fm-3m).", "Magnetism: no moments survive from a start with parallel spins.", "Band gap (PBE): 0.29 eV, indirect, from a point near k = (0.22, 0.22, 0) to a point near k = (0.32, 0.32, 1). The least direct gap is 1.21 eV, at a point near k = (0.5, 0.36, 0.49). Here k is in the reciprocal axes of the conventional cell."]}, "run_times": {"this_calculation": ["PBE single point, 3 runs (3 atoms): from 5 s (200 k-points, spin-polarised) to 5 s (864 k-points) on 4 vCPUs (Intel Xeon), summing to 15 s.", "PBE relaxation (3 atoms, 512 k-points, 6 steps): 10 s on 4 vCPUs (Intel Xeon).", "PBE single point with band energies, 3 runs (3 atoms, 512 k-points): from 4 s (bands at 51 k-points) to 6 s (bands at 286 k-points) on 4 vCPUs (Intel Xeon), summing to 15 s.", "Together these used 2.7 vCPU-minutes."]}}